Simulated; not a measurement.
{"formula": "YMg4Au2", "space_group": "P4_2/mnm", "property": "relaxed structure and formation energy", "method": {"name": "r²SCAN", "program": "our DFT code", "known_error": "On alloys and other crystals with few anions or none in our tests, it missed measured formation enthalpies by 0.05 eV per atom and volumes by 1.5% on average. Its competing phases and elements may have used any of our builds. Put on one zero, their energies agreed within 0.13 meV per atom in nine of ten, but about one magnetic run in fifty ended in another state."}, "notes": ["A learned potential took the relaxation's first steps, and DFT finished it. No distortion of lower symmetry was looked for, except any that an order of spins or orbitals brings, so the crystal may be unstable against one.", "The values with spin–orbit coupling rest on a further run, with no atom moved. All the others leave it out. In our tests on six compounds, our DFT code and VASP differed by 0.01 eV per atom on average in the coupling's effect on the formation energy.", "The hull is built from a list of measured and predicted phases of these elements, in the same method. Most of those were relaxed by a learned potential and then loosely by DFT, which in a few left the potential's cell as it was.", "In our tests the cohesive energies of 22 transition metals missed by 0.4 eV per atom on average, and a compound carries its elements' errors in proportion.", "The states at the Fermi level are averaged over about 0.1 eV.", "The formation energy is relative to hcp Y (ferromagnetic in r²SCAN, unlike the real metal; the moments lower that metal by about 40 meV per Y atom), hcp Mg and fcc Au.", "Our list of phases has no other structure of this formula, so none was compared."], "structure": {"cell": {"a": 8.566, "c": 4.098}, "sites": [["Y", "2a", 0, 0, 0], ["Mg", "8i", 0.1665, 0.592, 0], ["Au", "4f", 0.3052, 0.3052, 0]], "relaxed_in": "r²SCAN", "before_relaxation": {"source": "a calculated one from the Alexandria database", "space_group": "P4_2/mnm", "cell": {"a": 8.518, "c": 4.215}, "sites": [["Y", "2a", 0, 0, 0], ["Mg", "8i", 0.1638, 0.5926, 0], ["Au", "4f", 0.3027, 0.3027, 0]]}}, "values": {"formation_energy_eV_per_atom": -0.52, "energy_above_hull_meV_per_atom": 44, "cohesive_energy_eV_per_atom": 3.06, "band_gap_eV": 0.0, "states_at_fermi_level_per_eV_per_atom": 0.6, "unenhanced_sommerfeld_coefficient_mJ_per_K2_per_mol_of_atoms": 1.42, "density_g_per_cm3": 6.41, "volume_Å3_per_atom": 21.48, "magnetic_order": "none", "formation_energy_with_spin_orbit_eV_per_atom": -0.54, "band_gap_with_spin_orbit_eV": 0.0, "states_at_fermi_level_with_spin_orbit_per_eV_per_atom": 0.58, "dimensions_of_bonding": 3, "is_polar": false, "nearest_neighbours_Å": {"Mg–Au": 2.73, "Y–Au": 3.13}, "neighbours": {"Y": "6 Au (4 at 3.13 and 2 at 3.70 Å) and 8 Mg at 3.60 Å", "Mg": "3 Au (1 at 2.73 and 2 at 2.76 Å), 6 Mg (1 at 2.92, 4 at 3.08 and 1 at 3.26 Å) and 2 Y at 3.60 Å", "Au": "6 Mg (2 at 2.73 and 4 at 2.76 Å) and 3 Y (2 at 3.13 and 1 at 3.70 Å)"}, "lowest_mixture_of_other_formulas": [{"formula": "Mg3Au", "space_group": "P6_3cm", "share_of_atoms": 0.571, "formation_energy_eV_per_atom": -0.434, "structure_is_from": "the Materials Project"}, {"formula": "YMgAu", "space_group": "P-62m", "share_of_atoms": 0.429, "formation_energy_eV_per_atom": -0.738, "structure_is_from": "the Materials Project"}], "energy_above_that_mixture_meV_per_atom": 44}, "notes_on_the_results": {"notes": ["No lower state came from starting with parallel or opposed spins."]}, "run_times": {"relaxation_and_ground_state": ["The learned potential PET-MAD, first guess at the structure, which DFT may not use (14 atoms): 12 s on 4 vCPUs (Intel Xeon).", "Our DFT code, r²SCAN single point, 8 runs (14 atoms): from 10 s (108 k-points, light settings) to 25 s (108 k-points, spin-polarised, light settings) on 4 vCPUs (AMD EPYC), summing to 2.5 min.", "Our DFT code, r²SCAN single point, 2 runs (28 atoms, spin-polarised, light settings): 17 s (48 k-points) and 21 s (54 k-points) on 16 vCPUs (AMD EPYC).", "Our DFT code, r²SCAN relaxation (14 atoms, 160 k-points, 6 steps): 10 s on 16 vCPUs (AMD EPYC).", "Our DFT code, r²SCAN single point with band energies (14 atoms, 160 k-points, bands at 103 k-points): 22 s on 16 vCPUs (Intel Xeon).", "Our DFT code, r²SCAN single point with density of states (14 atoms, 64 k-points, 512-point k-mesh for the density of states): 10 s on 16 vCPUs (AMD EPYC).", "Our DFT code, r²SCAN+SOC single point with density of states (14 atoms, 64 k-points, 512-point k-mesh for the density of states): 25 s on 16 vCPUs (AMD EPYC).", "Together these used 39 vCPU-minutes."]}}